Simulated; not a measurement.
{"series": "dissociative adsorption, as the crystal changes (reaction: GeH₄(g) → GeH₃* + H*; face: (001)-2×1; cover of the other sites: H; site: the two atoms of one dimer)", "what_changes": "the crystal", "about": "These values are gathered from the members' own records, and the series may have further members that aren't given here. A pair of members is compared in the methods that have both. The methods disagree on it if two put it in opposite orders, each by more than any stated margin, and it's otherwise too close to tell if one is within that margin. Signs are counted likewise. A percentage is null where the mean size is within the margin. Agreement between methods doesn't show that they're right.", "quantities": [{"quantity": "the barrier from the lowest earlier minimum on the surface to the saddle, in eV", "methods_and_checks": [{"for": ["3C-SiC, at the two atoms of one dimer (bare Si and bare Si)"], "about": "Plane-wave PAW DFT on slabs in the DFT code, with no zero-point terms. A learned potential proposed the structures, r²SCAN+rVV10 converged them, and any other method is a single point on those. This sort of step missed our check against measurements. Against 3 measured activation energies of hydrides' and HCl's sticking on Si(001) and Ge(001), with zero-point terms added and the lowest of our mechanisms for each, r²SCAN+rVV10 was off by 0.33 eV on average (98% of their mean size), and too low in each. On the same structures the error was 0.26 eV (77%) in HSE06-D3(BJ), 0.21 eV (62%) in rev-vdW-DF2, 0.19 eV (57%) in RPBE. An apparent activation energy of sticking is only a rough measure of the saddle's energy from the gas. RPBE has no dispersion term, so can put a state that dispersion binds, as it does a large adsorbed molecule, far too high. The methods' agreement is therefore also counted without it."}, {"for": ["Ge, at the two atoms of one dimer (bare Ge and bare Ge)", "Si, at the two atoms of one dimer (bare Si and bare Si)"], "about": "Plane-wave PAW DFT on slabs in the DFT code, with no zero-point terms. A learned potential proposed the structures, r²SCAN+rVV10 converged them, and any other method is a single point on those. This sort of step missed our check against measurements. Against 3 measured activation energies of hydrides' and HCl's sticking on Si(001) and Ge(001), with zero-point terms added and the lowest of our mechanisms for each, r²SCAN+rVV10 was off by 0.33 eV on average (98% of their mean size), and too low in each. On the same structures the error was 0.26 eV (77%) in HSE06-D3(BJ), 0.21 eV (62%) in rev-vdW-DF2, 0.19 eV (57%) in RPBE. An apparent activation energy of sticking is only a rough measure of the saddle's energy from the gas. RPBE has no dispersion term, so can put a state that dispersion binds, as it does a large adsorbed molecule, far too high. The methods' agreement is therefore also counted without it. A value “on a cluster” is a hybrid's on the slab, corrected to the named method on a cluster that is cut from it, and so isn't independent of that hybrid's."}], "members": [{"member": "3C-SiC, at the two atoms of one dimer (bare Si and bare Si)", "r²SCAN+rVV10": 0.2, "HSE06-D3(BJ)": 0.18, "rev-vdW-DF2": 0.19, "RPBE": 0.27}, {"member": "Ge, at the two atoms of one dimer (bare Ge and bare Ge)", "r²SCAN+rVV10": 0.59, "HSE06-D3(BJ)": 0.66, "rev-vdW-DF2": 0.66, "RPBE": 0.52, "ωB97M-V on a cluster": 0.84}, {"member": "Si, at the two atoms of one dimer (bare Si and bare Si)", "r²SCAN+rVV10": 0.31, "CCSD(T) on a cluster": 0.42, "HSE06-D3(BJ)": 0.3, "rev-vdW-DF2": 0.35, "RPBE": 0.35, "ωB97M-V on a cluster": 0.41}], "agreement": {"margin": 0.03, "all methods but RPBE and ωB97M-V on a cluster and CCSD(T) on a cluster": {"on_each_member's_sign": {"agree": 3, "disagree": 0}, "on_each_pair's_order": {"agree": 3, "disagree": 0}}, "all methods": {"on_each_member's_sign": {"agree": 3, "disagree": 0}, "on_each_pair's_order": {"agree": 3, "disagree": 0}}, "HSE06-D3(BJ) against r²SCAN+rVV10": {"on_each_member's_sign": {"agree": 3, "disagree": 0}, "on_each_pair's_order": {"agree": 3, "disagree": 0}, "mean_difference": 0.0133, "mean_absolute_difference_as_percent_of_the_mean_size": 9.1, "mean_absolute_difference_in_changes_between_members_as_percent_of_their_mean_size": 23.1}, "rev-vdW-DF2 against r²SCAN+rVV10": {"on_each_member's_sign": {"agree": 3, "disagree": 0}, "on_each_pair's_order": {"agree": 3, "disagree": 0}, "mean_difference": 0.0333, "mean_absolute_difference_as_percent_of_the_mean_size": 10.9, "mean_absolute_difference_in_changes_between_members_as_percent_of_their_mean_size": 20.5}, "RPBE against r²SCAN+rVV10": {"on_each_member's_sign": {"agree": 3, "disagree": 0}, "on_each_pair's_order": {"agree": 3, "disagree": 0}, "mean_difference": 0.0133, "mean_absolute_difference_as_percent_of_the_mean_size": 16.4, "mean_absolute_difference_in_changes_between_members_as_percent_of_their_mean_size": 35.9}, "ωB97M-V on a cluster against r²SCAN+rVV10": {"on_each_member's_sign": {"agree": 2, "disagree": 0}, "on_each_pair's_order": {"agree": 1, "disagree": 0}, "mean_difference": 0.175, "mean_absolute_difference_as_percent_of_the_mean_size": 38.9, "mean_absolute_difference_in_changes_between_members_as_percent_of_their_mean_size": 53.6}}}, {"quantity": "the largest rise on the whole way from the reactants to the products, any desorption included, in eV", "methods_and_checks": [{"for": ["3C-SiC, at the two atoms of one dimer (bare Si and bare Si)"], "about": "Plane-wave PAW DFT on slabs in the DFT code, with no zero-point terms. A learned potential proposed the structures, r²SCAN+rVV10 converged them, and any other method is a single point on those. This sort of step missed our check against measurements. Against 3 measured activation energies of hydrides' and HCl's sticking on Si(001) and Ge(001), with zero-point terms added and the lowest of our mechanisms for each, r²SCAN+rVV10 was off by 0.33 eV on average (98% of their mean size), and too low in each. On the same structures the error was 0.26 eV (77%) in HSE06-D3(BJ), 0.21 eV (62%) in rev-vdW-DF2, 0.19 eV (57%) in RPBE. An apparent activation energy of sticking is only a rough measure of the saddle's energy from the gas. RPBE has no dispersion term, so can put a state that dispersion binds, as it does a large adsorbed molecule, far too high. The methods' agreement is therefore also counted without it."}, {"for": ["Ge, at the two atoms of one dimer (bare Ge and bare Ge)", "Si, at the two atoms of one dimer (bare Si and bare Si)"], "about": "Plane-wave PAW DFT on slabs in the DFT code, with no zero-point terms. A learned potential proposed the structures, r²SCAN+rVV10 converged them, and any other method is a single point on those. This sort of step missed our check against measurements. Against 3 measured activation energies of hydrides' and HCl's sticking on Si(001) and Ge(001), with zero-point terms added and the lowest of our mechanisms for each, r²SCAN+rVV10 was off by 0.33 eV on average (98% of their mean size), and too low in each. On the same structures the error was 0.26 eV (77%) in HSE06-D3(BJ), 0.21 eV (62%) in rev-vdW-DF2, 0.19 eV (57%) in RPBE. An apparent activation energy of sticking is only a rough measure of the saddle's energy from the gas. RPBE has no dispersion term, so can put a state that dispersion binds, as it does a large adsorbed molecule, far too high. The methods' agreement is therefore also counted without it. A value “on a cluster” is a hybrid's on the slab, corrected to the named method on a cluster that is cut from it, and so isn't independent of that hybrid's."}], "members": [{"member": "3C-SiC, at the two atoms of one dimer (bare Si and bare Si)", "r²SCAN+rVV10": 0.2, "HSE06-D3(BJ)": 0.18, "rev-vdW-DF2": 0.19, "RPBE": 0.31}, {"member": "Ge, at the two atoms of one dimer (bare Ge and bare Ge)", "r²SCAN+rVV10": 0.59, "HSE06-D3(BJ)": 0.66, "rev-vdW-DF2": 0.66, "RPBE": 0.7, "ωB97M-V on a cluster": 0.84}, {"member": "Si, at the two atoms of one dimer (bare Si and bare Si)", "r²SCAN+rVV10": 0.31, "CCSD(T) on a cluster": 0.42, "HSE06-D3(BJ)": 0.3, "rev-vdW-DF2": 0.35, "RPBE": 0.38, "ωB97M-V on a cluster": 0.41}], "agreement": {"margin": 0.03, "all methods but RPBE and ωB97M-V on a cluster and CCSD(T) on a cluster": {"on_each_member's_sign": {"agree": 3, "disagree": 0}, "on_each_pair's_order": {"agree": 3, "disagree": 0}}, "all methods": {"on_each_member's_sign": {"agree": 3, "disagree": 0}, "on_each_pair's_order": {"agree": 3, "disagree": 0}}, "HSE06-D3(BJ) against r²SCAN+rVV10": {"on_each_member's_sign": {"agree": 3, "disagree": 0}, "on_each_pair's_order": {"agree": 3, "disagree": 0}, "mean_difference": 0.0133, "mean_absolute_difference_as_percent_of_the_mean_size": 9.1, "mean_absolute_difference_in_changes_between_members_as_percent_of_their_mean_size": 23.1}, "rev-vdW-DF2 against r²SCAN+rVV10": {"on_each_member's_sign": {"agree": 3, "disagree": 0}, "on_each_pair's_order": {"agree": 3, "disagree": 0}, "mean_difference": 0.0333, "mean_absolute_difference_as_percent_of_the_mean_size": 10.9, "mean_absolute_difference_in_changes_between_members_as_percent_of_their_mean_size": 20.5}, "RPBE against r²SCAN+rVV10": {"on_each_member's_sign": {"agree": 3, "disagree": 0}, "on_each_pair's_order": {"agree": 3, "disagree": 0}, "mean_difference": 0.0967, "mean_absolute_difference_as_percent_of_the_mean_size": 26.4, "mean_absolute_difference_in_changes_between_members_as_percent_of_their_mean_size": 10.3}, "ωB97M-V on a cluster against r²SCAN+rVV10": {"on_each_member's_sign": {"agree": 2, "disagree": 0}, "on_each_pair's_order": {"agree": 1, "disagree": 0}, "mean_difference": 0.175, "mean_absolute_difference_as_percent_of_the_mean_size": 38.9, "mean_absolute_difference_in_changes_between_members_as_percent_of_their_mean_size": 53.6}}}, {"quantity": "the saddle's energy from the gas, in eV", "methods_and_checks": [{"for": ["3C-SiC, at the two atoms of one dimer (bare Si and bare Si)"], "about": "Plane-wave PAW DFT on slabs in the DFT code, with no zero-point terms. A learned potential proposed the structures, r²SCAN+rVV10 converged them, and any other method is a single point on those. This sort of step missed our check against measurements. Against 3 measured activation energies of hydrides' and HCl's sticking on Si(001) and Ge(001), with zero-point terms added and the lowest of our mechanisms for each, r²SCAN+rVV10 was off by 0.33 eV on average (98% of their mean size), and too low in each. On the same structures the error was 0.26 eV (77%) in HSE06-D3(BJ), 0.21 eV (62%) in rev-vdW-DF2, 0.19 eV (57%) in RPBE. An apparent activation energy of sticking is only a rough measure of the saddle's energy from the gas. RPBE has no dispersion term, so can put a state that dispersion binds, as it does a large adsorbed molecule, far too high. The methods' agreement is therefore also counted without it."}, {"for": ["Ge, at the two atoms of one dimer (bare Ge and bare Ge)", "Si, at the two atoms of one dimer (bare Si and bare Si)"], "about": "Plane-wave PAW DFT on slabs in the DFT code, with no zero-point terms. A learned potential proposed the structures, r²SCAN+rVV10 converged them, and any other method is a single point on those. This sort of step missed our check against measurements. Against 3 measured activation energies of hydrides' and HCl's sticking on Si(001) and Ge(001), with zero-point terms added and the lowest of our mechanisms for each, r²SCAN+rVV10 was off by 0.33 eV on average (98% of their mean size), and too low in each. On the same structures the error was 0.26 eV (77%) in HSE06-D3(BJ), 0.21 eV (62%) in rev-vdW-DF2, 0.19 eV (57%) in RPBE. An apparent activation energy of sticking is only a rough measure of the saddle's energy from the gas. RPBE has no dispersion term, so can put a state that dispersion binds, as it does a large adsorbed molecule, far too high. The methods' agreement is therefore also counted without it. A value “on a cluster” is a hybrid's on the slab, corrected to the named method on a cluster that is cut from it, and so isn't independent of that hybrid's."}], "members": [{"member": "3C-SiC, at the two atoms of one dimer (bare Si and bare Si)", "r²SCAN+rVV10": -0.33, "HSE06-D3(BJ)": -0.53, "rev-vdW-DF2": -0.26, "RPBE": 0.31}, {"member": "Ge, at the two atoms of one dimer (bare Ge and bare Ge)", "r²SCAN+rVV10": 0.22, "HSE06-D3(BJ)": 0.19, "rev-vdW-DF2": 0.35, "RPBE": 0.7, "ωB97M-V on a cluster": 0.4}, {"member": "Si, at the two atoms of one dimer (bare Si and bare Si)", "r²SCAN+rVV10": -0.02, "CCSD(T) on a cluster": 0.15, "HSE06-D3(BJ)": -0.14, "rev-vdW-DF2": 0.03, "RPBE": 0.38, "ωB97M-V on a cluster": 0.03}], "agreement": {"margin": 0.03, "all methods but RPBE and ωB97M-V on a cluster and CCSD(T) on a cluster": {"on_each_member's_sign": {"agree": 2, "disagree": 0, "too_close_to_tell": 1}, "on_each_pair's_order": {"agree": 3, "disagree": 0}}, "all methods": {"on_each_member's_sign": {"agree": 1, "disagree": 2}, "on_each_pair's_order": {"agree": 3, "disagree": 0}}, "HSE06-D3(BJ) against r²SCAN+rVV10": {"on_each_member's_sign": {"agree": 2, "disagree": 0, "too_close_to_tell": 1}, "on_each_pair's_order": {"agree": 3, "disagree": 0}, "mean_difference": -0.117, "mean_absolute_difference_as_percent_of_the_mean_size": 61.4, "mean_absolute_difference_in_changes_between_members_as_percent_of_their_mean_size": 30.9}, "rev-vdW-DF2 against r²SCAN+rVV10": {"on_each_member's_sign": {"agree": 2, "disagree": 0, "too_close_to_tell": 1}, "on_each_pair's_order": {"agree": 3, "disagree": 0}, "mean_difference": 0.0833, "mean_absolute_difference_as_percent_of_the_mean_size": 43.9, "mean_absolute_difference_in_changes_between_members_as_percent_of_their_mean_size": 14.5}, "RPBE against r²SCAN+rVV10": {"on_each_member's_sign": {"agree": 1, "disagree": 1, "too_close_to_tell": 1}, "on_each_pair's_order": {"agree": 3, "disagree": 0}, "mean_difference": 0.507, "mean_absolute_difference_as_percent_of_the_mean_size": 266.7, "mean_absolute_difference_in_changes_between_members_as_percent_of_their_mean_size": 43.6}, "ωB97M-V on a cluster against r²SCAN+rVV10": {"on_each_member's_sign": {"agree": 1, "disagree": 0, "too_close_to_tell": 1}, "on_each_pair's_order": {"agree": 1, "disagree": 0}, "mean_difference": 0.115, "mean_absolute_difference_as_percent_of_the_mean_size": 95.8, "mean_absolute_difference_in_changes_between_members_as_percent_of_their_mean_size": 54.2}}}, {"quantity": "the adsorption energy, in eV", "methods_and_checks": [{"for": ["3C-SiC, at the two atoms of one dimer (bare Si and bare Si)"], "about": "Plane-wave PAW DFT on slabs in the DFT code, with no zero-point terms. A learned potential proposed the structures, r²SCAN+rVV10 converged them, and any other method is a single point on those. This sort of step missed our check against measurements. Against 3 measured activation energies of hydrides' and HCl's sticking on Si(001) and Ge(001), with zero-point terms added and the lowest of our mechanisms for each, r²SCAN+rVV10 was off by 0.33 eV on average (98% of their mean size), and too low in each. On the same structures the error was 0.26 eV (77%) in HSE06-D3(BJ), 0.21 eV (62%) in rev-vdW-DF2, 0.19 eV (57%) in RPBE. An apparent activation energy of sticking is only a rough measure of the saddle's energy from the gas. RPBE has no dispersion term, so can put a state that dispersion binds, as it does a large adsorbed molecule, far too high. The methods' agreement is therefore also counted without it."}, {"for": ["Ge, at the two atoms of one dimer (bare Ge and bare Ge)", "Si, at the two atoms of one dimer (bare Si and bare Si)"], "about": "Plane-wave PAW DFT on slabs in the DFT code, with no zero-point terms. A learned potential proposed the structures, r²SCAN+rVV10 converged them, and any other method is a single point on those. This sort of step missed our check against measurements. Against 3 measured activation energies of hydrides' and HCl's sticking on Si(001) and Ge(001), with zero-point terms added and the lowest of our mechanisms for each, r²SCAN+rVV10 was off by 0.33 eV on average (98% of their mean size), and too low in each. On the same structures the error was 0.26 eV (77%) in HSE06-D3(BJ), 0.21 eV (62%) in rev-vdW-DF2, 0.19 eV (57%) in RPBE. An apparent activation energy of sticking is only a rough measure of the saddle's energy from the gas. RPBE has no dispersion term, so can put a state that dispersion binds, as it does a large adsorbed molecule, far too high. The methods' agreement is therefore also counted without it. A value “on a cluster” is a hybrid's on the slab, corrected to the named method on a cluster that is cut from it, and so isn't independent of that hybrid's."}], "members": [{"member": "3C-SiC, at the two atoms of one dimer (bare Si and bare Si)", "r²SCAN+rVV10": -0.53, "HSE06-D3(BJ)": -0.71, "rev-vdW-DF2": -0.46, "RPBE": 0.04}, {"member": "Ge, at the two atoms of one dimer (bare Ge and bare Ge)", "r²SCAN+rVV10": -0.36, "HSE06-D3(BJ)": -0.47, "rev-vdW-DF2": -0.31, "RPBE": 0.18, "ωB97M-V on a cluster": -0.44}, {"member": "Si, at the two atoms of one dimer (bare Si and bare Si)", "r²SCAN+rVV10": -0.33, "CCSD(T) on a cluster": -0.27, "HSE06-D3(BJ)": -0.43, "rev-vdW-DF2": -0.32, "RPBE": 0.03, "ωB97M-V on a cluster": -0.38}], "agreement": {"margin": 0.03, "all methods but RPBE and ωB97M-V on a cluster and CCSD(T) on a cluster": {"on_each_member's_sign": {"agree": 3, "disagree": 0}, "on_each_pair's_order": {"agree": 2, "disagree": 0, "too_close_to_tell": 1}}, "all methods": {"on_each_member's_sign": {"agree": 0, "disagree": 2, "too_close_to_tell": 1}, "on_each_pair's_order": {"agree": 1, "disagree": 1, "too_close_to_tell": 1}}, "HSE06-D3(BJ) against r²SCAN+rVV10": {"on_each_member's_sign": {"agree": 3, "disagree": 0}, "on_each_pair's_order": {"agree": 2, "disagree": 0, "too_close_to_tell": 1}, "mean_difference": -0.13, "mean_absolute_difference_as_percent_of_the_mean_size": 32.0, "mean_absolute_difference_in_changes_between_members_as_percent_of_their_mean_size": 40.0}, "rev-vdW-DF2 against r²SCAN+rVV10": {"on_each_member's_sign": {"agree": 3, "disagree": 0}, "on_each_pair's_order": {"agree": 2, "disagree": 0, "too_close_to_tell": 1}, "mean_difference": 0.0433, "mean_absolute_difference_as_percent_of_the_mean_size": 10.7, "mean_absolute_difference_in_changes_between_members_as_percent_of_their_mean_size": 30.0}, "RPBE against r²SCAN+rVV10": {"on_each_member's_sign": {"agree": 0, "disagree": 2, "too_close_to_tell": 1}, "on_each_pair's_order": {"agree": 1, "disagree": 0, "too_close_to_tell": 2}, "mean_difference": 0.49, "mean_absolute_difference_as_percent_of_the_mean_size": 120.5, "mean_absolute_difference_in_changes_between_members_as_percent_of_their_mean_size": 105.0}, "ωB97M-V on a cluster against r²SCAN+rVV10": {"on_each_member's_sign": {"agree": 2, "disagree": 0}, "on_each_pair's_order": {"agree": 0, "disagree": 0, "too_close_to_tell": 1}, "mean_difference": -0.065, "mean_absolute_difference_as_percent_of_the_mean_size": 18.8, "mean_absolute_difference_in_changes_between_members_as_percent_of_their_mean_size": null}}}, {"quantity": "the reaction energy, in eV", "methods_and_checks": [{"for": ["3C-SiC, at the two atoms of one dimer (bare Si and bare Si)"], "about": "Plane-wave PAW DFT on slabs in the DFT code, with no zero-point terms. A learned potential proposed the structures, r²SCAN+rVV10 converged them, and any other method is a single point on those. This sort of step missed our check against measurements. Against 3 measured activation energies of hydrides' and HCl's sticking on Si(001) and Ge(001), with zero-point terms added and the lowest of our mechanisms for each, r²SCAN+rVV10 was off by 0.33 eV on average (98% of their mean size), and too low in each. On the same structures the error was 0.26 eV (77%) in HSE06-D3(BJ), 0.21 eV (62%) in rev-vdW-DF2, 0.19 eV (57%) in RPBE. An apparent activation energy of sticking is only a rough measure of the saddle's energy from the gas. RPBE has no dispersion term, so can put a state that dispersion binds, as it does a large adsorbed molecule, far too high. The methods' agreement is therefore also counted without it."}, {"for": ["Ge, at the two atoms of one dimer (bare Ge and bare Ge)", "Si, at the two atoms of one dimer (bare Si and bare Si)"], "about": "Plane-wave PAW DFT on slabs in the DFT code, with no zero-point terms. A learned potential proposed the structures, r²SCAN+rVV10 converged them, and any other method is a single point on those. This sort of step missed our check against measurements. Against 3 measured activation energies of hydrides' and HCl's sticking on Si(001) and Ge(001), with zero-point terms added and the lowest of our mechanisms for each, r²SCAN+rVV10 was off by 0.33 eV on average (98% of their mean size), and too low in each. On the same structures the error was 0.26 eV (77%) in HSE06-D3(BJ), 0.21 eV (62%) in rev-vdW-DF2, 0.19 eV (57%) in RPBE. An apparent activation energy of sticking is only a rough measure of the saddle's energy from the gas. RPBE has no dispersion term, so can put a state that dispersion binds, as it does a large adsorbed molecule, far too high. The methods' agreement is therefore also counted without it. A value “on a cluster” is a hybrid's on the slab, corrected to the named method on a cluster that is cut from it, and so isn't independent of that hybrid's."}], "members": [{"member": "3C-SiC, at the two atoms of one dimer (bare Si and bare Si)", "r²SCAN+rVV10": -3.22, "HSE06-D3(BJ)": -3.48, "rev-vdW-DF2": -2.92, "RPBE": -2.37}, {"member": "Ge, at the two atoms of one dimer (bare Ge and bare Ge)", "r²SCAN+rVV10": -1.84, "HSE06-D3(BJ)": -1.93, "rev-vdW-DF2": -1.45, "RPBE": -1.1, "ωB97M-V on a cluster": -1.93}, {"member": "Si, at the two atoms of one dimer (bare Si and bare Si)", "r²SCAN+rVV10": -2.51, "CCSD(T) on a cluster": -2.51, "HSE06-D3(BJ)": -2.59, "rev-vdW-DF2": -2.29, "RPBE": -1.92, "ωB97M-V on a cluster": -2.57}], "agreement": {"margin": 0.03, "all methods but RPBE and ωB97M-V on a cluster and CCSD(T) on a cluster": {"on_each_member's_sign": {"agree": 3, "disagree": 0}, "on_each_pair's_order": {"agree": 3, "disagree": 0}}, "all methods": {"on_each_member's_sign": {"agree": 3, "disagree": 0}, "on_each_pair's_order": {"agree": 3, "disagree": 0}}, "HSE06-D3(BJ) against r²SCAN+rVV10": {"on_each_member's_sign": {"agree": 3, "disagree": 0}, "on_each_pair's_order": {"agree": 3, "disagree": 0}, "mean_difference": -0.143, "mean_absolute_difference_as_percent_of_the_mean_size": 5.7, "mean_absolute_difference_in_changes_between_members_as_percent_of_their_mean_size": 13.0}, "rev-vdW-DF2 against r²SCAN+rVV10": {"on_each_member's_sign": {"agree": 3, "disagree": 0}, "on_each_pair's_order": {"agree": 3, "disagree": 0}, "mean_difference": 0.303, "mean_absolute_difference_as_percent_of_the_mean_size": 12.0, "mean_absolute_difference_in_changes_between_members_as_percent_of_their_mean_size": 12.3}, "RPBE against r²SCAN+rVV10": {"on_each_member's_sign": {"agree": 3, "disagree": 0}, "on_each_pair's_order": {"agree": 3, "disagree": 0}, "mean_difference": 0.727, "mean_absolute_difference_as_percent_of_the_mean_size": 28.8, "mean_absolute_difference_in_changes_between_members_as_percent_of_their_mean_size": 18.8}, "ωB97M-V on a cluster against r²SCAN+rVV10": {"on_each_member's_sign": {"agree": 2, "disagree": 0}, "on_each_pair's_order": {"agree": 1, "disagree": 0}, "mean_difference": -0.075, "mean_absolute_difference_as_percent_of_the_mean_size": 3.4, "mean_absolute_difference_in_changes_between_members_as_percent_of_their_mean_size": 4.5}}}]}